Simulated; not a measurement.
{"formula": "CaMn2SnO6", "space_group": "R3", "property": "band gap and magnetic moments under pressure", "method": {"name": "r²SCAN+U (U = 1.7 eV on Mn), from cells of slightly less and more volume with the shape and atoms relaxed, at 0 K", "program": "dft", "known_error": "In our tests of r²SCAN on nine mostly stiff crystals without moments, the gap's dE/d ln V was on average 1.0 eV from the measured one and its dE/dP 7 meV per GPa, though a soft crystal's error per GPa can be many times that, and those tests say nothing of a magnet's slopes."}, "notes": ["The slopes leave out spin–orbit coupling, which can change them.", "The remaining notes are on the crystal's structure and ground state.", "In our tests on oxides, the gap in r²SCAN with a U missed measured ones by 0.5 eV on average, and was about as often too wide as too narrow.", "r²SCAN+U can choose the wrong magnetic order, or give one to a crystal that really has none."], "structure": {"cell": {"a": 5.279, "c": 14.462}, "sites": [["Ca", "3a", 0, 0, 0], ["Mn", "3a", 0, 0, 0.213], ["Mn", "3a", 0, 0, 0.7265], ["Sn", "3a", 0, 0, 0.5197], ["O", "9b", 0.0372, 0.365, 0.7952], ["O", "9b", 0.0766, 0.7392, 0.2825]], "relaxed_in": "r²SCAN+U (U = 1.7 eV on Mn)", "starting_structure": "a calculated one from the Alexandria database"}, "values": {"gap_slope_with_pressure_meV_per_GPa": -27.7, "gap_slope_with_log_volume_eV": 3.94, "least_direct_gap_slope_with_log_volume_eV": 4.54, "log_moment_slope_with_log_volume": 0.14, "hydrostatic_bulk_modulus_GPa": 142}, "ground_state": {"method": "r²SCAN+U", "program": "dft", "energy_above_hull_meV_per_atom": 58, "band_gap_eV": 0.86, "band_gap_with_spin_orbit_eV": 0.86, "magnetic_order": "ferromagnetic"}, "notes_on_the_results": {"notes": ["With 2% less and more volume (steps of 0.02 in ln V), and the shape and atoms relaxed, in the same magnetic order, the pressure changes by +2.98 and −2.71 GPa, which is a bulk modulus of 142 GPa. Each 1% of volume changes a by 0.22% and c by 0.56%.", "The r²SCAN+U gap changes by −77 meV when squeezed and by +80 meV when stretched, so dE/d ln V is 3.94 eV and dE/dP is −27.7 meV per GPa.", "The least direct gap changes by −90 meV when squeezed and by +92 meV when stretched, so its dE/d ln V is 4.54 eV and its dE/dP is −32.0 meV per GPa.", "The integral of the spin density's size, which is 0.85 μB per atom, changes by −0.29% when squeezed and by +0.28% when stretched, so d ln m/d ln V is 0.14. The net moment doesn't change."]}, "run_times": {"this_property": ["r²SCAN+U relaxation in a fixed cell, 5 runs (10 atoms, 7×7×7 k-mesh, spin-polarised): from 19 s (2 steps) to 35 s (6 steps) on 16 vCPUs (AMD EPYC), summing to 2.1 min.", "r²SCAN+U single point with band energies, 3 runs (10 atoms, 7×7×7 k-mesh, bands at 54 k-points, spin-polarised): 15 to 30 s each on 16 vCPUs, summing to 63 s.", "Together these used 50 vCPU-minutes."]}}